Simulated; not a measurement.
{"formula": "La3Mg3Ni2", "space_group": "C2/m", "property": "orbital make-up of the electronic states", "method": {"name": "r²SCAN, with Löwdin's projections of the states", "program": "our DFT code", "known_error": "In our tests on 61 crystals, our DFT code and VASP agreed within 0.05 eV on a centre and 1 point on a share nine times in ten, but another choice of orbitals often changes a share by 10 to 60% of itself, and typically moves a centre by 0.1 eV, or by 0.3 for an early metal's d and 0.7 for a metal's p."}, "notes": ["Our DFT code projects the states on free atoms' orbitals, made orthogonal by Löwdin's method, and our own script averages over energy, so counts and shares are approximate.", "A shell's centre is the mean energy of the middle 80% of its filled states, over all its element's atoms, and its marks are the means around their 10% and 90% points. Its count includes its share of the bonds, so a formally empty shell has one too.", "Energies are from the Fermi level, and states are counted down to −12 eV, or −17 for La 5d. A shell may have gaps between its marks, so its centre is a mean and needn't be a level. Weight in a distant band can pull a mark far out, and the centre too.", "Densities of states are of both spins, and are converged to about 5%, except beside narrow peaks and in dips. Those at the Fermi level are averaged over about 0.1 eV, so beside a steep edge they take in its tail.", "The rest of the states lies in shells that aren't named, such as most elements' outer s, or in no orbital, as between the atoms. Most metals' empty p shells aren't projected on, so their neighbours' counts and shares take in part of that weight.", "The d shell of La is wide enough to take in part of the neighbours' states, so its weight in the filled states and at the Fermi level can be too high.", "The f shell of La is empty in the free atom, so its count is mixed in from other states, and its weight in the filled states and at the Fermi level depends much on the projection."], "values": {"filled_shells": {"La 5d": {"electrons_per_atom": 2.7, "centre_eV": -1.54, "lower_mark_eV": -3.3, "upper_mark_eV": -0.2}, "La 4f": {"electrons_per_atom": 0.2, "centre_eV": -1.26, "lower_mark_eV": -2.5, "upper_mark_eV": -0.2}, "Ni 3d": {"electrons_per_atom": 8.9, "centre_eV": -1.89, "lower_mark_eV": -2.5, "upper_mark_eV": -1.1}}, "states_at_the_fermi_level_per_eV_per_atom": 0.72, "mean_states_per_eV_per_atom_in_ranges_from_the_fermi_level": {"−1.5 to 0 eV": 0.92, "−0.3 to 0 eV": 0.8, "0 to 0.3 eV": 0.72, "0 to 1.5 eV": 0.83}, "shares_at_the_fermi_level_percent": {"La 5d": 59, "Ni 3d": 10, "La 4f": 5, "the rest": 27}, "states_at_the_fermi_level_per_eV_per_atom_of_its_element": {"La 5d": 1.13, "La 4f": 0.088, "Ni 3d": 0.27}}, "structure": {"cell": {"a": 17.125, "b": 4.629, "c": 5.166, "beta": 99.55}, "sites": [["La", "2a", 0, 0, 0], ["La", "4i", 0.1703, 0, 0.5868], ["Mg", "2d", 0, 0.5, 0.5], ["Mg", "4i", 0.3571, 0, 0.9429], ["Ni", "4i", 0.2182, 0, 0.1075]], "relaxed_in": "r²SCAN", "starting_structure": "a calculated one from the Alexandria database"}, "ground_state": {"method": "r²SCAN", "program": "our DFT code", "energy_above_hull_meV_per_atom": 22, "magnetic_order": "none"}, "notes_on_the_results": {"notes": ["Within 1.5 eV of the Fermi level the density of states, per eV and atom and averaged over about 0.1 eV, is highest (2.02) at the lower end of that range. Within 1.5 eV of the Fermi level it is lowest (0.68) at +1.00 eV."]}, "run_times": {"this_property": ["Our DFT code, r²SCAN single point with density of states (8 atoms, 448 k-points, 2,925-point k-mesh for the density of states): 62 s on 16 vCPUs (AMD EPYC)."]}}